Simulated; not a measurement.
{"formula": "NpVF6", "space_group": "Fm-3m", "property": "relaxed structure and formation energy", "method": {"name": "r²SCAN+U (U = 1 eV on Np and 1 eV on V)", "program": "dft", "known_error": "On 18 oxides and halides of Np and Pu in our tests, each left out of the fit of its elements' energies, it missed measured formation enthalpies by 0.04 eV per atom on average, but, partly against estimated enthalpies, it put some halides 0.05 to 0.27 too low."}, "notes": ["A learned potential took the relaxation's first steps, and DFT finished it. No distortion of lower symmetry was looked for, except any that an order of spins or orbitals brings, so the crystal may be unstable against one.", "The values with spin–orbit coupling rest on a further run, with no atom moved and the spins started along c. All the others leave it out.", "The hull is built from a list of measured and predicted phases of these elements, in the same method. Most of those were relaxed by a learned potential and then loosely by DFT, which in a few left the potential's cell as it was.", "The energies of the metals with a U, and of O₂, F₂ and Cl₂, each have a shift that is fitted to measured formation enthalpies.", "In our tests on fluorides of Cr and Co, the method favoured the metal's higher valence by about 0.2 eV per metal atom, which bears on the energy above the hull.", "In our tests on halides, partly against estimated enthalpies, the method favoured trivalent Np too much, by up to 0.25 eV per atom, which bears on the energy above the hull.", "The formation energy is relative to Np's fitted energy, V's fitted energy and F₂'s fitted energy.", "Our list of phases has no other structure of this formula, so none was compared.", "The moments on neptunium are the spins alone, without the orbital moment, which opposes the spin and is usually as large or larger. The real moments on neptunium, and their order, may be quite different, or they may vanish.", "Neptunium has no stable isotope, so this crystal is radioactive.", "The formation energy isn't corrected for spin–orbit coupling.", "In our tests on five chlorides and bromides, the gap in r²SCAN with a U was up to 1.5 eV too narrow. We have tested no fluoride, whose gap may be several eV too narrow.", "With spin–orbit coupling a gap in r²SCAN+U is usually too narrow, so it needn't be nearer the real one than the gap without.", "r²SCAN+U can choose the wrong magnetic order, or give one to a crystal that really has none."], "caution": "Some of these results are doubtful; see the notes after them.", "structure": {"cell": {"a": 8.48}, "sites": [["Np", "4a", 0, 0, 0], ["V", "4b", 0.5, 0.5, 0.5], ["F", "24e", 0.258, 0, 0]], "relaxed_in": "r²SCAN+U (U = 1 eV on Np and 1 eV on V)", "before_relaxation": {"source": "a calculated one from the Alexandria database", "space_group": "Fm-3m", "cell": {"a": 8.534}, "sites": [["Np", "4a", 0, 0, 0], ["V", "4b", 0.5, 0.5, 0.5], ["F", "24e", 0.2569, 0, 0]]}}, "values": {"formation_energy_eV_per_atom": -3.564, "energy_above_hull_meV_per_atom": 137, "band_gap_eV": 0.47, "gap_is_direct": false, "least_direct_gap_eV": 0.49, "density_g_per_cm3": 4.38, "volume_Å3_per_atom": 19.05, "magnetic_order": "ferromagnetic", "kind_of_order_is_decided_in_this_method": true, "net_moment_μB_per_formula_unit": 6.0, "band_gap_with_spin_orbit_eV": 0.36, "dimensions_of_bonding": 3, "is_polar": false, "nearest_neighbours_Å": {"V–F": 2.05, "Np–F": 2.19}, "neighbours": {"Np": "6 F at 2.19 Å [NpF₆ octahedron]", "V": "6 F at 2.05 Å [VF₆ octahedron]", "F": "1 V at 2.05 Å and 1 Np at 2.19 Å"}, "lowest_mixture_of_other_formulas": [{"formula": "NpF3", "space_group": "P6_3cm", "share_of_atoms": 0.5, "formation_energy_eV_per_atom": -4.209, "structure_is_by_analogy": true}, {"formula": "VF3", "space_group": "R-3c", "share_of_atoms": 0.5, "formation_energy_eV_per_atom": -3.192}], "energy_above_that_mixture_meV_per_atom": 137}, "notes_on_the_results": {"notes": ["Through its 6 F, Np shares corners with 6 V. Through its 6 F, V shares corners with 6 Np.", "Occupations of the f and d shells' natural orbitals, out of 1 for each spin, with U = 1 eV on Np and 1 eV on V: Np, majority 1.00 × 3, 0.14 × 3, 0.00 and minority 0.07 × 3, 0.03 × 3, 0.00; V, majority 0.95 × 3, 0.11 × 2 and minority 0.10 × 2, 0.03 × 3. These 5f orbitals are found without spin–orbit coupling, which would mix them, so the real states are combinations of them.", "The electrons with a U may settle in several states, and this is the lowest that a search found in this cell.", "The band gap is indirect, from a point near k = (0.73, 0.73, 0) to a point near k = (0.57, 0.02, 0.02). Both edges of the gap belong to the majority spin. The least direct gap within one spin lies at W. Here k is in the reciprocal axes of the conventional cell.", "Spin–orbit coupling changes the gap by at most a third, and on average narrows the direct gaps by under a third of the least one, so the bands are taken not to be inverted by it."]}, "run_times": {"relaxation_and_ground_state": ["The learned potential PET-OMat, first guess at the structure, which DFT may not use (8 atoms): 6 s on 4 vCPUs (AMD EPYC).", "r²SCAN+U single point, 16 runs: from 10 s (8 atoms, 4×4×4 k-mesh, spin-polarised, light settings) to 6.0 min (16 atoms, 54 k-points, spin-polarised, light settings) on 4 vCPUs (Intel Xeon), summing to 14 min.", "r²SCAN+U single point, 2 runs (32 atoms, spin-polarised): 1.8 min (32 k-points, light settings) and 2.9 min (108 k-points) on 16 vCPUs (Intel Xeon).", "r²SCAN+U search for the lowest filling of the orbitals, 2 runs (8 atoms, 16 k-points, spin-polarised, light settings): 9 to 91 s each on 4 vCPUs (Intel Xeon).", "r²SCAN+U relaxation, 2 runs (8 atoms, 5×5×5 k-mesh, spin-polarised, 5 steps): 55 to 58 s each on 4 vCPUs (Intel Xeon).", "r²SCAN+U relaxation (32 atoms, 36 k-points, spin-polarised, 5 steps): 4.8 min on 16 vCPUs (Intel Xeon).", "r²SCAN+U single point with band energies, 4 runs (8 atoms, spin-polarised): from 27 s (432 k-points, bands at 10 k-points) to 50 s (432 k-points, bands at 47 k-points) on 4 vCPUs (Intel Xeon), summing to 2.4 min.", "r²SCAN+U+SOC single point with band energies (8 atoms, 5×5×5 k-mesh, bands at 13 k-points): 2.5 min on 4 vCPUs (Intel Xeon).", "r²SCAN+U+SOC single point with band energies (8 atoms, 5×5×5 k-mesh, with a search for the band edges over many further k-points): 86 s on 16 vCPUs (Intel Xeon).", "Together these used 4.4 vCPU-hours."]}}